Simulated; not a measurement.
{"formula": "MnNiP6", "space_group": "C2/m", "property": "Bader charges", "method": {"name": "r²SCAN, with Bader's analysis of the density", "program": "our DFT code", "known_error": "In our tests on over 100 crystals, our DFT code's and VASP's mean charges of an element differed by 0.01 e in the median, and by about 0.3 e at most, in perchlorates, where our DFT code's match a calculation with all the electrons."}, "notes": ["Sites are numbered by element in the order of the structure's list, and are given only where an element's atoms differ by 0.05 e or more.", "A Bader charge is not an oxidation state: in a salt it's usually smaller, and in an alloy it also counts how the atoms share the space.", "Our own script averages the atoms' charges, and gives any maximum of the density on a bond between two like atoms of a non-metal or metalloid to those atoms.", "Electrons between the atoms, as in an electride, count as an atom's unless the density has a maximum there.", "The remaining notes are on the crystal's structure and ground state.", "r²SCAN can give a metal moments that are too large, or that the real one lacks, and can choose the wrong order."], "structure": {"cell": {"a": 10.986, "b": 7.795, "c": 7.808, "beta": 134.45}, "sites": [["Mn", "4e", 0.25, 0.25, 0], ["Ni", "4f", 0.25, 0.25, 0.5], ["P", "4i", 0.149, 0, 0.5047], ["P", "4i", 0.1459, 0, 0.7904], ["P", "8j", 0.002, 0.3561, 0.6503], ["P", "8j", 0.1434, 0.1491, 0.1398]], "relaxed_in": "r²SCAN", "starting_structure": "a calculated one from the Alexandria database"}, "values": {"mean_charges_e": {"Mn": 0.64, "Ni": 0.19, "P": -0.14}, "charges_of_unlike_sites_e": {"P1": -0.06, "P2": -0.21, "P3": -0.14, "P4": -0.14}, "mean_basin_volumes_Å3": {"Mn": 10.0, "Ni": 10.8, "P": 16.4}}, "ground_state": {"method": "r²SCAN", "program": "our DFT code", "energy_above_hull_meV_per_atom": 41, "magnetic_order": "ferromagnetic"}, "run_times": {"this_property": ["Our DFT code, r²SCAN single point with Bader charges (16 atoms, 480 k-points, spin-polarised): 55 s on 16 vCPUs (AMD EPYC)."]}}